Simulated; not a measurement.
{"property": "binding of a point defect to a dislocation", "host": "GaSb", "host_structure": "zinc-blende", "dislocation": "90° Shockley partial", "burgers_vector": "1/6⟨112⟩, 2.50 Å long", "line": "⟨110⟩", "glide_plane": "{111}", "core": "Sb core", "form": "glide set, with the double-period reconstruction", "defect": "interstitial Cu", "series": ["Interstitials at the 90° Shockley partial (Sb core; double period) in GaSb, by defect", "Interstitial Cu at the dislocations of GaSb, by dislocation"], "definition": "The defect's energy in the perfect crystal less that at its best place found at the core, each over the same cell without it, so that a positive value means attraction. The defect is defined by the atoms added and removed, and may take any shape. The main value has the Fermi level at the middle of each method's own gap, and on each side the charge that HSE06 makes stable there, among those found. The cores' own bands keep their filling.", "cell": "A periodic cell of 576 atoms, 17.3 Å long along the line, has two straight dislocations of opposite sign, joined by a ribbon of intrinsic stacking fault. Each lies 21 Å from the nearest other, and the cell was strained to cancel its mean stress, except along the line. The two cores are chemically unlike, and can carry opposite charges, which shifts each one's electrostatic potential. One dislocation takes the defect.", "method": "Plane-wave PAW DFT in our DFT code, at 0 K, with no vibrations or spin–orbit coupling. Every run has a cutoff of 330 eV (the middle of its fade, and below the program's default for many elements), with our DFT code's larger frozen core for Sb, and Gaussian smearing of 0.01 eV. r²SCAN relaxed the structures, at its own lattice. The values in HSE06 and a dielectric-dependent r²SCAN hybrid (6.4% exact exchange, which is 1/ε∞ in r²SCAN) are single points on those. Each supercell's energy follows our DFT code's search for lower electronic states, magnetic ones included. The reference is a perfect supercell of 576 atoms with the same length along the line. Forces are under 0.02 eV/Å, at the k-point (¼, ¼, ¼). Charged cells have Kumagai and Oba's correction, with r²SCAN's static permittivity (a mean of 16.8), and the two cells are aligned by the potential at the atoms farthest from the cores. A charge counts only where our own test finds its carriers bound to the defect, and not spread through the cell or along a core. A carrier that only a hybrid's own relaxation would trap is missed.", "search": "At the core the learned potential PET-MAD made 96 relaxations, from unlike hollows and other places and from random leaps. At each charge of the main search another learned potential relaxed 76 starts. In 192 more in all, the interstitial had changed places with a near atom. DFT relaxed 37 structures: the lowest of those, and at other charges its own lowest and some with a bond opened, and some for their likeness to the crystal's best. The perfect crystal was searched likewise, with 10 in DFT.", "known_errors": "This kind of calculation missed its small check against measurements. In Si, r²SCAN binds neutral O 44% and neutral B 90% more strongly than measured, and neutral Au 53% more weakly, though measurements average over sites. A weaker check of sites, mostly against images of nitride alloys, passed with 9 of 10: in eight cases in GaN, AlN and diamond (four from one experiment) r²SCAN puts the solute on the observed side of the core, as its size alone would, and in GaN it picks the dislocation that gathers more Al, but not the one that gathers more Mg. Binding energies in other hosts, and the charge levels, are unchecked. In 15 repeats, a cell with 1.8 times the atoms changed r²SCAN's binding by 0.025 eV (3%) on average, and by up to 0.08 eV (20%) for a charged dopant in GaAs. In 5, a longer line changed it by 0.016 eV (1%) on average. In 29 random cases, two searches from different seeds, one twice as wide and neither with exchanges of atoms, gave main values within 0.05 eV in 25. For a vacancy and an interstitial in SiC they differed by 0.6 and 0.7 eV (19 and 66%). In 6 cases the energy at some charge differed by over 0.1 eV, so the other charges and the levels are less sure. On 67 bindings in 14 semiconductors, r²SCAN in VASP differed by 0.024 eV (2%) on average, and at most by 0.18 eV (43%), for Cu in InP. That leaves out five in which VASP ended in another spin state, and those in which it gave no value. In 58 tests of r²SCAN, PBEsol and RPBE on small cells, these settings gave forces within 0.5% of those at 600 eV with the default cores.", "doubts": ["A charged defect's binding here includes the electrostatic potential of a charged line, which depends on the distance to the other core, and in a real crystal on its screening.", "Some of these results are doubtful; see the notes after them."], "charge": {"at_the_core": -3, "in_the_perfect_crystal": 1}, "binding_energy_eV": {"r²SCAN": 1.17, "HSE06": 0.76, "dielectric-dependent r²SCAN hybrid": 1.11}, "agreement": "All find attraction. They span 0.41 eV, or 40% of their mean size.", "by_charge": {"+3": {"r²SCAN at the core": "leaves holes in a band", "r²SCAN in the perfect crystal": "leaves holes in a band"}, "+1": {"r²SCAN at the core": "2 Ga + 3 Sb at 2.43–2.67 Å, 0.0 μB, and metastable, as freeing carriers to a band gains 0.45 eV", "r²SCAN in the perfect crystal": "3 Ga + 3 Sb at 2.59–2.64 Å, 0.0 μB"}, "0": {"r²SCAN at the core": "2 Ga + 3 Sb at 2.42–2.97 Å, 1.0 μB, and metastable, as freeing carriers to a band gains 0.68 eV", "r²SCAN in the perfect crystal": "4 Ga + 6 Sb at 2.64–3.10 Å, 1.0 μB, and metastable, as freeing carriers to a band gains 0.45 eV"}, "−1": {"r²SCAN at the core": "1 Ga + 3 Sb at 2.31–2.54 Å, 0.0 μB", "r²SCAN in the perfect crystal": "1 Ga + 4 Sb at 2.41–2.63 Å, 0.0 μB, and metastable, as freeing carriers to a band gains 0.09 eV"}, "−2": {"r²SCAN at the core": "1 Ga + 3 Sb at 2.43–2.78 Å, 1.0 μB, and metastable, as freeing carriers to a band gains 1.16 eV", "r²SCAN in the perfect crystal": "not calculated"}, "−3": {"r²SCAN at the core": "1 Ga + 3 Sb at 2.32–2.51 Å, 0.0 μB", "r²SCAN in the perfect crystal": "leaves electrons in a band"}}, "charge_levels": {"about": "Transitions between the charges that count, in eV above the perfect crystal's valence edge, so with no shallow, hydrogen-like ones. HSE06 has only the charges that r²SCAN makes stable in or near its gap, at the core or in the crystal. The core's are given only within the window in which the clean core stays neutral, as judged by the clean array's bands and by opening a bond to trap two carriers. Here it's narrowed by a deeper trap, which separate runs found by relaxing a guest's charged form without the guest.", "r²SCAN": {"crystal's_gap": 0.42, "in_the_perfect_crystal": "none found", "window": [0.07, 0.2], "at_the_core": {"−1/−3": 0.12}, "binding_eV_with_the_Fermi_level_at_the_window's_ends": [0.73, 1.14]}, "HSE06": {"crystal's_gap": 0.78, "in_the_perfect_crystal": {"+1/−1": 0.69}, "window": [0.1, 0.42], "at_the_core": {"−1/−3": 0.39}, "binding_eV_with_the_Fermi_level_at_the_window's_ends": [0.18, 0.89]}}, "by_place": {"about": "r²SCAN's binding at each unlike place that it relaxed, with the charge +1 there and in the perfect crystal. It leaves out 4 where the defect didn't hold that charge or the other dislocation changed, which may be lower.", "columns": ["x from the core's middle (Å)", "y", "the clean site's volume (% over the crystal's)", "nearest atoms", "binding (eV)"], "rows": [[-0.2, 1.6, 4.7, "2 Ga + 3 Sb at 2.43–2.67 Å", 0.14], [2.7, 1.5, 5.5, "2 Ga + 3 Sb at 2.46–2.78 Å", 0.08], [3.6, 1.6, 1.0, "4 Ga + 3 Sb at 2.43–3.01 Å", 0.01], [2.3, 1.6, 4.4, "1 Ga + 4 Sb at 2.45–2.91 Å", -0.05], [1.7, 3.2, 5.0, "3 Ga + 3 Sb at 2.58–2.83 Å", -0.09], [-2.2, -5.7, -3.1, "3 Ga + 3 Sb at 2.52–2.65 Å", -0.12], [-0.3, -5.8, -3.4, "3 Ga + 3 Sb at 2.52–2.68 Å", -0.13]]}, "structures_in_r²SCAN": {"about": "Of the main states. Atoms are given in Å from the guest, with z along the line, and at the core y normal to {111}. The crystal's nearest neighbours are 2.66 Å apart. An interstitial's clean site is the six nearest atoms of the clean cell. A Löwdin charge depends on its basis, and suits only a comparison of the two places.", "clean_core": {"period_ang": 8.67, "in_8.67_ang_of_line": {"rings_of_3_4_5_or_7_atoms": {"5": 4, "7": 8}, "atoms_without_their_four_usual_neighbours": {"Sb bonded to 3 Ga and 1 Sb": 4}}, "shortest_and_longest_bonds_ang": {"Ga–Sb": [2.6, 2.78], "Sb–Sb": [2.91, 2.91]}, "least_and_greatest_bond_angle_deg": [95, 134]}, "at_the_core": {"ang_from_the_core's_middle": 2.8, "side": "level with its middle", "clean_site's_Voronoi_volume_percent_over_the_crystal's": 3.8, "electron's_potential_energy_at_the_clean_site_over_the_far_atoms'_eV": -0.33, "nearest_atoms": "1 Ga + 3 Sb at 2.32–2.51 Å", "host_atoms_that_moved_over_0.3_bonds": 4, "Lowdin_charge_e": 0.7, "moment_added_to_the_cell_muB": 0.0, "charge_correction_eV": 0.37, "atoms": ["Cu 0.00 0.00 0.00", "Ga 2.22 0.70 -0.02", "Sb -2.40 -0.38 -0.03", "Sb 0.84 -0.34 2.33", "Sb 0.86 -0.33 -2.33", "Sb 1.48 3.30 -0.03", "Ga -2.40 -3.00 -0.02", "Ga 1.23 -2.94 2.18", "Ga 1.24 -2.93 -2.20", "Ga -3.19 0.65 2.25", "Ga -3.17 0.65 -2.31", "Sb 2.43 -3.80 -0.01", "Ga 0.05 4.07 2.14", "Sb -1.21 -3.90 2.15", "Sb -1.20 -3.89 -2.19", "Ga 0.06 4.08 -2.20", "Sb 4.66 -0.21 0.00", "Sb -1.82 -0.33 4.29", "Sb -2.61 3.28 2.14", "Sb -2.60 3.29 -2.20", "Sb -1.82 -0.32 -4.36"]}, "in_the_perfect_crystal": {"nearest_atoms": "3 Ga + 3 Sb at 2.59–2.64 Å", "host_atoms_that_moved_over_0.3_bonds": 0, "Lowdin_charge_e": 0.77, "moment_added_to_the_cell_muB": 0.0, "charge_correction_eV": 0.04, "atoms": ["Cu 0.00 0.00 0.00", "Ga 1.89 -1.34 -1.15", "Ga -1.95 -1.34 1.06", "Ga 0.61 2.28 1.06", "Sb -0.68 -2.26 -1.18", "Sb 1.90 1.40 -1.18", "Sb -1.98 1.40 1.05", "Ga 1.85 -1.31 3.20", "Sb -0.65 -2.20 3.21", "Sb 1.86 1.35 3.21", "Sb 3.11 -2.20 1.04", "Sb -1.91 1.35 -3.31", "Ga -1.93 -1.30 -3.34", "Ga 0.58 2.26 -3.34", "Ga -3.19 2.26 -1.17"]}}, "notes_on_the_results": {"doubts": ["Atoms over two bonds from the defect moved by up to 1.6 Å, so the core has shifted or been rebuilt, and the value holds for one defect in each 17 Å of line.", "In r²SCAN the clean cell would itself take up charge at that Fermi level, so the neutral line isn't the true reference there.", "Our DFT code warned of gap_may_close in HSE06 and the dielectric-dependent r²SCAN hybrid.", "At the charge −2 or −3 the core has rebonded along the cell's whole length, and holds the added electrons in a band of its own, so the values that rest on that state are those of a row of such defects."]}, "run_times": ["r²SCAN relaxation of the host alone in the dipole's cell, with a search for lower electronic states, in our DFT code (576 atoms): 64 s on one H100.", "a search of a defect's sites and shapes, with the learned potential PET-MAD, 2 runs (576 atoms): 250 to 303 s each on 16 vCPUs (AMD EPYC, Intel Xeon).", "r²SCAN relaxation of the defect in the dipole's cell, with a search for lower electronic states, in our DFT code, 37 runs (577 atoms): 78 to 333 s each on one H100.", "relaxations with a learned potential, and not DFT, 16 runs (577 atoms): 4 to 42 s each on one shared H100.", "r²SCAN relaxation of the host after the guest has left, in the dipole's cell, with a search for lower electronic states, in our DFT code, 4 runs (576 atoms): 72 to 109 s each on one H100.", "HSE06 single point of the defect in the dipole's cell, with a search for lower electronic states, in our DFT code, 4 runs (577 atoms): 159 to 173 s each on one H100.", "HSE06 single point of the host alone in the dipole's cell, with a search for lower electronic states, in our DFT code (576 atoms): 132 s on one H100.", "r²SCAN relaxation of carriers that the clean core traps, in the dipole's cell, with a search for lower electronic states, in our DFT code, 2 runs (576 atoms): 67 to 74 s each on one H100.", "HSE06 single point of carriers that the clean core traps, in the dipole's cell, with a search for lower electronic states, in our DFT code (576 atoms): 142 s on one H100.", "dielectric-dependent r²SCAN hybrid single point of the defect in the dipole's cell, with a search for lower electronic states, in our DFT code (577 atoms): 190 s on one H100.", "dielectric-dependent r²SCAN hybrid single point of the host alone in the dipole's cell, with a search for lower electronic states, in our DFT code (576 atoms): 180 s on one H100.", "r²SCAN relaxation of the host alone in the perfect supercell, with a search for lower electronic states, in our DFT code (576 atoms): 57 s on one H100.", "r²SCAN relaxation of the defect in the perfect supercell, with a search for lower electronic states, in our DFT code, 10 runs (577 atoms): 76 to 119 s each on one H100.", "HSE06 single point of the defect in the perfect supercell, with a search for lower electronic states, in our DFT code, 2 runs (577 atoms): 165 to 178 s each on one H100.", "HSE06 single point of the host alone in the perfect supercell, with a search for lower electronic states, in our DFT code (576 atoms): 136 s on one H100.", "dielectric-dependent r²SCAN hybrid single point of the defect in the perfect supercell, with a search for lower electronic states, in our DFT code (577 atoms): 188 s on one H100.", "dielectric-dependent r²SCAN hybrid single point of the host alone in the perfect supercell, with a search for lower electronic states, in our DFT code (576 atoms): 161 s on one H100."]}